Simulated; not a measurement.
{"formula": "TbHI2", "space_group": "R3m", "property": "band gap", "method": {"name": "HSE06, without phonons or spin–orbit coupling, but for the values that name the coupling", "program": "our DFT code", "known_error": "In our tests on six semiconductors with 4f electrons in the core, HSE06's gap was narrower than the measured one, mostly an edge of absorption, by 0.35 eV on average and by up to 0.6."}, "notes": ["HSE06's band edges were sought on its k-mesh, at points where the ground state's bands lie at or near their edges, and where its own levels pointed to a narrower gap. So a place that symmetry doesn't fix is usually taken from those bands, and is only rough.", "Real 4f levels can lie within the gap, and absorb light below it.", "Coordinates of k are in the reciprocal axes of the conventional cell.", "The remaining notes are on the crystal's structure and ground state.", "Tb is calculated as trivalent, with its 4f electrons held in the core, so their moment and levels are left out. Its PAW file is pslibrary's, regenerated with an added f projector that was set by agreement with VASP.", "The ground state's values with spin–orbit coupling are our DFT code's without it, plus the changes that VASP finds in r²SCAN, since our DFT code can't add it with our PAW files that hold 4f electrons in the core."], "caution": "The crystal's structure or ground state is in some doubt; see the notes after the results.", "structure": {"cell": {"a": 3.987, "c": 23.151}, "sites": [["Tb", "3a", 0, 0, 0], ["H", "3a", 0, 0, 0.3333], ["I", "3a", 0, 0, 0.5754], ["I", "3a", 0, 0, 0.7579]], "relaxed_in": "r²SCAN+rVV10", "starting_structure": "a calculated one from the Open Quantum Materials Database"}, "values": {"band_gap_eV": 3.65, "gap_type": "indirect", "valence_top_at": "zone-boundary point k = (0, 0, 1.5)", "conduction_bottom_at": "near k = (0.12, 0.12, 0)", "least_direct_gap_eV": 3.95, "least_direct_gap_at": "zone-boundary point k = (0, 0, 1.5)", "band_gap_with_spin_orbit_eV": 3.48, "least_direct_gap_with_spin_orbit_eV": 3.77}, "ground_state": {"method": "r²SCAN+rVV10", "program": "our DFT code", "energy_above_hull_meV_per_atom": 0, "band_gap_eV": 3.2, "band_gap_with_spin_orbit_eV": 3.03, "magnetic_order_without_4f_moments": "none"}, "notes_on_the_results": {"notes": ["The gap with spin–orbit coupling is HSE06's, less the 0.17 eV that the coupling takes from the gap in VASP's r²SCAN on this structure. That is only an estimate, and may be too wide, since VASP's band edges weren't searched for. The least direct gap with it is estimated in the same way. The coupling can't be added in our DFT code, since our PAW files with 4f electrons in the core are only scalar-relativistic.", "The remaining notes are on the crystal's structure and ground state.", "The ground state's band edges weren't searched for again with spin–orbit coupling, so its gap with that may be too wide."]}, "run_times": {"this_property": ["Our DFT code, HSE06 single point with band energies (4 atoms, 50 k-points, bands at 3 k-points): 19 s on 16 vCPUs (Intel Xeon)."]}}